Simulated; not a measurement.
{"formula": "MgCo5(P2O7)4", "space_group": "P-1", "property": "Bader charges", "method": {"name": "r²SCAN+U (U = 2.3 eV on Co), with Bader's analysis of the density", "program": "our DFT code", "known_error": "In our tests on over 100 crystals, our DFT code's and VASP's mean charges of an element differed by 0.01 e in the median, and by about 0.3 e at most, in perchlorates, where our DFT code's match a calculation with all the electrons."}, "notes": ["Sites are numbered by element in the order of the structure's list, and are given only where an element's atoms differ by 0.05 e or more.", "A Bader charge is not an oxidation state: in a salt it's usually smaller, and in an alloy it also counts how the atoms share the space.", "Our own script averages the atoms' charges, and gives any maximum of the density on a bond between two like atoms of a non-metal or metalloid to those atoms.", "The remaining notes are on the crystal's structure and ground state.", "In our tests on oxides, the gap in r²SCAN with a U missed measured ones by 0.5 eV on average, and was about as often too wide as too narrow.", "r²SCAN+U can choose the wrong magnetic order, or give one to a crystal that really has none."], "values": {"mean_charges_e": {"Mg": 1.8, "Co": 1.74, "P": 3.89, "O": -1.49}, "charges_of_unlike_sites_e": {"Co1": 1.53, "Co2": 1.81, "Co3": 1.79, "O1": -1.35, "O2": -1.4, "O3": -1.61, "O4": -1.57, "O5": -1.58, "O6": -1.45, "O7": -1.46, "O8": -1.46, "O9": -1.52, "O10": -1.49, "O11": -1.47, "O12": -1.48, "O13": -1.38, "O14": -1.6}, "mean_basin_volumes_Å3": {"Mg": 5.9, "Co": 9.3, "P": 2.8, "O": 16.3}}, "structure": {"cell": {"a": 7.479, "b": 7.859, "c": 9.741, "alpha": 75.47, "beta": 87.68, "gamma": 88.77}, "sites": [["Mg", "1a", 0, 0, 0], ["Co", "1f", 0.5, 0, 0.5], ["Co", "2i", 0.2274, 0.6758, 0.5688], ["Co", "2i", 0.3004, 0.5897, 0.1187], ["P", "2i", 0.1084, 0.3584, 0.8003], ["P", "2i", 0.1656, 0.3069, 0.5149], ["P", "2i", 0.3339, 0.8943, 0.235], ["P", "2i", 0.4476, 0.7714, 0.8185], ["O", "2i", 0.0106, 0.2727, 0.4236], ["O", "2i", 0.0634, 0.549, 0.1619], ["O", "2i", 0.0653, 0.2864, 0.6648], ["O", "2i", 0.1548, 0.2035, 0.9175], ["O", "2i", 0.1631, 0.9389, 0.1606], ["O", "2i", 0.2321, 0.4963, 0.4639], ["O", "2i", 0.2519, 0.4955, 0.7483], ["O", "2i", 0.2949, 0.7347, 0.93], ["O", "2i", 0.3084, 0.1718, 0.5223], ["O", "2i", 0.3216, 0.8693, 0.3965], ["O", "2i", 0.3809, 0.8081, 0.6665], ["O", "2i", 0.4035, 0.3642, 0.1508], ["O", "2i", 0.4276, 0.7322, 0.2005], ["O", "2i", 0.4755, 0.0459, 0.1723]], "relaxed_in": "r²SCAN+U (U = 2.3 eV on Co)", "starting_structure": "a calculated one from the Materials Project"}, "ground_state": {"method": "r²SCAN+U", "program": "our DFT code", "energy_above_hull_meV_per_atom": 80, "magnetic_order": "antiferromagnetic", "kind_of_order_is_decided_in_this_method": false}, "notes_on_the_results": {"notes": ["The basins leave out 4% of the cell, where the density is under 0.001 electrons per bohr³.", "The remaining notes are on the crystal's structure and ground state.", "The crystal's relaxation began in space group P1 with 42 atoms in the primitive cell, and ended within 0.03 Å of the higher symmetry of space group P-1."]}, "run_times": {"this_property": ["Our DFT code, r²SCAN+U single point with Bader charges (84 atoms, 48 k-points, spin-polarised): 13 min on 32 vCPUs (AMD EPYC)."]}}